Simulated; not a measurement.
{"formula": "Ga(NH3)2Cl3", "space_group": "C2/m", "property": "spin–orbit splittings at the band edges", "method": {"name": "r²SCAN with spin–orbit coupling", "program": "dft", "known_error": "In our tests on 11 semiconductors with no atom heavier than tellurium, r²SCAN's split-off energies were typically 5% under the measured ones (in Carrier and Wei, arXiv:cond-mat/0403409), while its gaps are usually too narrow, and its spin splittings have had only one test against measurement (Sakano et al., arXiv:1205.3005)."}, "notes": ["The bands, and so the gap, were made self-consistent with spin–orbit coupling, with no atom moved.", "The crystal has an inversion, which with time reversal keeps every level twofold, so no band's spins are split.", "Coordinates of k are in the reciprocal axes of the conventional cell.", "The remaining notes are on the crystal's structure and ground state.", "The gap in r²SCAN+rVV10 is typically 20 to 30% too narrow, by our tests."], "structure": {"cell": {"a": 10.892, "b": 4.943, "c": 7.371, "beta": 132.12}, "sites": [["Ga", "2a", 0, 0, 0], ["N", "4i", 0.0032, 0, 0.7318], ["H", "4i", 0.1139, 0, 0.4356], ["H", "8j", 0.0637, 0.1676, 0.7441], ["Cl", "2b", 0, 0.5, 0], ["Cl", "4i", 0.2901, 0, 0.2879]], "relaxed_in": "r²SCAN+rVV10", "starting_structure": "a calculated one, made by putting other elements into a structure from the Materials Project or the Crystallography Open Database and relaxing it with the learned potential PET-OMat"}, "values": {"r²SCAN_gap_without_the_coupling_eV": 3.96, "r²SCAN_gap_with_the_coupling_eV": 3.96, "valence_top_at": "zone-boundary point k = (0.5, 0.5, −0.5)", "conduction_bottom_at": "Γ", "valence_spin_splitting_meV": 0, "valence_spin_splitting_coefficient_α_eV_Å": 0, "conduction_spin_splitting_meV": 0, "conduction_spin_splitting_coefficient_α_eV_Å": 0}, "ground_state": {"method": "r²SCAN+rVV10", "program": "dft", "energy_above_hull_meV_per_atom": 19, "magnetic_order": "none"}, "notes_on_the_results": {"notes": ["Without the coupling, neither edge is a threefold level that lies clear of the other bands, so no split-off energy is given."]}, "run_times": {"this_property": ["r²SCAN single point, 2 runs (12 atoms): 6 s (72 k-points) and 17 s (288 k-points) on 4 vCPUs (Intel Xeon).", "r²SCAN single point with band energies, 2 runs (12 atoms, 72 k-points): 8 s (bands at 107 k-points) and 8 s (bands at 27 k-points) on 4 vCPUs (Intel Xeon).", "r²SCAN+SOC single point with band energies (12 atoms, 72 k-points, with a search for the band edges over many further k-points): 12 s on 16 vCPUs (Intel Xeon).", "Together these used 5.8 vCPU-minutes."]}}